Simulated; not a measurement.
{"formula": "Ba(AsF6)F", "space_group": "P-1", "property": "refractive index and optical absorption", "method": {"name": "r²SCAN by independent particles, moved to HSE06's gap, without excitons, local fields, phonons or spin–orbit coupling", "program": "dft", "known_error": "In our tests on 54 crystals with direct gaps over 1.2 eV, it missed the refractive index measured below the gap by 3% on average, while Abbe numbers were about a quarter too high, and absorption near the edge was often only half the measured."}, "notes": ["The onsets rest on HSE06's gap, which is too narrow in such halides, and leave out excitons, which lower a real edge and so take back part of that error. In our tests on five, that gap lay from 1.5 eV under the measured edge of absorption to 0.3 above it.", "The remaining notes are on the crystal's structure and ground state.", "The gap of a halide in r²SCAN is typically 25 to 35% too narrow, by our tests."], "structure": {"cell": {"a": 4.75, "b": 7.469, "c": 7.633, "alpha": 106.83, "beta": 102.17, "gamma": 90.23}, "sites": [["Ba", "2i", 0.1691, 0.3368, 0.2783], ["As", "2i", 0.3543, 0.1872, 0.7902], ["F", "2i", 0.0882, 0.0642, 0.846], ["F", "2i", 0.1305, 0.1816, 0.5783], ["F", "2i", 0.212, 0.3956, 0.9007], ["F", "2i", 0.2851, 0.5809, 0.5994], ["F", "2i", 0.3776, 0.6884, 0.2565], ["F", "2i", 0.4258, 0.7995, 0.9905], ["F", "2i", 0.4899, 0.977, 0.6895]], "relaxed_in": "r²SCAN", "starting_structure": "a guess, made by putting other elements into another crystal's structure, and relaxing or resizing it with learned potentials"}, "values": {"refractive_index_at_long_wavelengths": 1.48, "electronic_permittivity": 2.2, "refractive_index_at_589_nm": 1.49, "refractive_index_at_589_nm_by_polarisation": {"at 22° from b": 1.47, "at 48° from a": 1.49, "at 42° from a": 1.5}, "birefringence_at_long_wavelengths": 0.024, "birefringence_at_589_nm": 0.025, "abbe_number": 97, "onset_of_direct_absorption_at_1_per_μm_eV": 6.86, "onset_above_band_gap_eV": 0.47, "onset_of_direct_absorption_at_10_per_μm_eV": 8.92, "direct_absorption_at_589_nm_per_μm": 0, "efficiency_of_an_ideal_solar_cell_0.5_μm_thick_by_direct_absorption_percent": 0.0}, "ground_state": {"method": "r²SCAN", "program": "dft", "energy_above_hull_meV_per_atom": 0, "magnetic_order": "none"}, "notes_on_the_results": {"notes": ["Every transition is moved up by 1.43 eV, which makes the least direct gap 6.39 eV, as in HSE06. That is also its band gap.", "The transition across r²SCAN's least direct gap, at Γ, is weak: its Kane energy 2|p|²/m is 0.08 eV, as a mean over polarisations. The first transition at that point whose mean Kane energy is 1 eV or more lies 2.24 eV higher.", "Direct absorption that is under 1 per μm, but can still matter in a thick piece, begins at the least direct gap of 6.39 eV.", "Some polarisation reaches 1 per μm at 6.78 eV, and at 7.31 eV all of them do, a spread of 0.53 eV. The first polarisation lies at 56° from c and the last at 7° from a, 85° apart.", "Up to 13 eV, the mean ε₂, smoothed, has peaks of 0.17 at 7.5 eV, 1.1 at 9.6 eV and 1.4 at 11.9 eV."]}, "run_times": {"this_property": ["HSE06 single point with band energies (18 atoms, 24 k-points, bands at 5 k-points): 41 s on 16 vCPUs (AMD EPYC).", "r²SCAN single point with independent-particle optics, 2 runs (18 atoms, 72 k-points): 12 s (1 k-point for the optics, 45 empty bands) and 5.2 min (65 empty bands) on 16 vCPUs (AMD EPYC).", "Together these used 98 vCPU-minutes."]}}